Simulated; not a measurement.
{"formula": "LiBaGe2", "space_group": "Pnma", "property": "Seebeck coefficient against doping and temperature", "of": {"carriers": "holes"}, "method": {"name": "Boltzmann equation at a constant relaxation time, on HSE06's bands with spin–orbit coupling, as our own script fitted them to its levels and r²SCAN's", "program": "The DFT code and BoltzTraP2 26.3.1", "known_error": "In our tests on five undoped semimetals at 300 K, it had the wrong sign in two, and missed the measured coefficients by 8 to 79 μV/K, while it gave another, Fe₂VAl, a false gap of about 1 eV. In later tests with the DFT code on ScAs and WSi₂, whose bands overlap by over 1 eV, it had the right signs, and missed their small coefficients by up to 7 μV/K. Our only test on a doped crystal whose bands overlap by over 0.1 eV in r²SCAN was Cu₃SbSe₄, which is really a semiconductor, and there it missed measured coefficients by up to 370 μV/K. Our checks add no k-points between the lines that a note describes, so a value can occasionally be off by several times what they show, above all where many bands cross near an edge, as in a supercell."}, "notes": ["Each mass is that of one parabolic band with as many holes and the same conductivity or Seebeck coefficient. Those are of the holes alone, and count the undoped crystal's own among them. The Seebeck mass is null where no such band was found.", "The values without an axis are for grains of all orientations side by side.", "While one sign of carrier conducts, the coefficient depends on how the relaxation time changes with energy, and not on its length. The second set of values has scattering in proportion to the density of states, which in doped crystals missed measurements by more, nearly always falling short, and sometimes had the wrong sign. Among undoped semimetals it had the measured sign in CoSi, NbP, NbAs, TaAs and ScAs, but on r²SCAN's bands not in Fe₂VAl.", "Doping only moves the Fermi level in the static crystal's bands, which is crude at 10²¹ per cm³. Phonon drag and polarons are left out, and whether the crystal can be so doped or so heated isn't calculated."], "caution": "Some of these results are doubtful; see the notes after them.", "structure": {"cell": {"a": 7.424, "b": 4.649, "c": 11.908}, "sites": [["Li", "4c", 0.1153, 0.25, 0.0636], ["Ba", "4c", 0.134, 0.25, 0.36], ["Ge", "4c", 0.0348, 0.25, 0.8393], ["Ge", "4c", 0.2021, 0.25, 0.6537]], "relaxed_in": "r²SCAN", "starting_structure": "a calculated one from the Materials Project"}, "values": {"net_doping_per_cm3": [1e+18, 1e+19, 1e+20, 1e+21], "seebeck_coefficient_microvolt_per_K": {"300 K": [1, 1, 1, -1], "600 K": [2, 2, 2, -1], "900 K": [3, 3, 3, -1]}, "seebeck_coefficient_with_scattering_by_density_of_states_microvolt_per_K": {"300 K": [16, 16, 14, -2], "600 K": [22, 21, 19, -2], "900 K": [21, 21, 19, -2]}, "seebeck_coefficient_by_axis_microvolt_per_K": {"a": {"300 K": [4, 4, 4, 0], "600 K": [9, 9, 8, 1], "900 K": [13, 13, 12, 5]}, "b": {"300 K": [-2, -2, -2, -2], "600 K": [-4, -4, -4, -5], "900 K": [-5, -5, -5, -7]}, "c": {"300 K": [-11, -11, -8, 1], "600 K": [-25, -25, -22, 3], "900 K": [-30, -30, -28, 2]}}, "conductivity_over_relaxation_time_1e18_per_ohm_m_s": {"300 K": [190, 190, 190, 190], "600 K": [190, 190, 190, 190], "900 K": [190, 190, 190, 190]}, "conductivity_over_relaxation_time_by_axis_1e18_per_ohm_m_s": {"a": {"300 K": [300, 300, 300, 310], "600 K": [300, 300, 300, 310], "900 K": [290, 290, 290, 310]}, "b": {"300 K": [260, 260, 260, 250], "600 K": [260, 260, 260, 250], "900 K": [260, 260, 260, 250]}, "c": {"300 K": [18, 18, 18, 17], "600 K": [19, 19, 19, 18], "900 K": [21, 20, 20, 19]}}, "undoped_seebeck_coefficient_microvolt_per_K": {"300 K": 1, "600 K": 2, "900 K": 3}, "undoped_seebeck_coefficient_with_scattering_by_density_of_states_microvolt_per_K": {"300 K": 16, "600 K": 22, "900 K": 21}, "undoped_seebeck_coefficient_by_axis_microvolt_per_K": {"a": {"300 K": 4, "600 K": 9, "900 K": 13}, "b": {"300 K": -2, "600 K": -4, "900 K": -5}, "c": {"300 K": -11, "600 K": -25, "900 K": -31}}, "undoped_conductivity_over_relaxation_time_1e18_per_ohm_m_s": {"300 K": 190, "600 K": 190, "900 K": 190}, "undoped_conductivity_over_relaxation_time_by_axis_1e18_per_ohm_m_s": {"a": {"300 K": 300, "600 K": 300, "900 K": 290}, "b": {"300 K": 260, "600 K": 260, "900 K": 260}, "c": {"300 K": 18, "600 K": 19, "900 K": 21}}, "undoped_carriers_of_each_sign_per_cm3": {"300 K": 2.1e+21, "600 K": 2.1e+21, "900 K": 2.2e+21}, "fermi_level_below_the_valence_band_top_eV": {"300 K": [0.9, 0.9, 0.91, 1.05], "600 K": [0.9, 0.9, 0.92, 1.05], "900 K": [0.91, 0.91, 0.92, 1.05]}, "conductivity_mass_in_electron_masses": {"300 K": [0.55, 0.55, 0.55, 0.62], "600 K": [0.55, 0.55, 0.56, 0.63], "900 K": [0.56, 0.56, 0.57, 0.64]}, "seebeck_mass_in_electron_masses": {"300 K": [null, null, null, null], "600 K": [0.22, 0.22, 0.21, 0.15], "900 K": [0.24, 0.24, 0.23, 0.19]}, "highest_power_factor_over_relaxation_time_1e10_W_per_m_K2_s": {"300 K": null, "600 K": 0.086, "900 K": 0.23}, "doping_at_that_power_factor_per_cm3": {"300 K": null, "600 K": 1e+17, "900 K": 1e+17}, "seebeck_coefficient_at_that_power_factor_microvolt_per_K": {"300 K": null, "600 K": 2, "900 K": 3}, "overlap_of_these_bands_eV": 1.96}, "ground_state": {"method": "r²SCAN", "program": "dft", "energy_above_hull_meV_per_atom": 0, "magnetic_order": "none"}, "notes_on_the_results": {"notes": ["The bands are r²SCAN's, corrected by a fit to HSE06's own levels at 38 k-points. Near the edges the fit misses a point that is left out of it by about 3 meV, on average.", "The bands have an overlap of 1.96 eV. A narrow gap or an overlap can change much with the method, and these results with it.", "Within 0.3 eV of their top, the valence bands have maxima at a point near k = (0.4, 0, 0) (2 valleys), at a point near k = (0.25, 0, 0.31) (4 valleys, 0.28 eV lower) and at a point near k = (0.23, 0, 0.17) (4 valleys, 0.29 eV lower). Here k is in the reciprocal axes of the conventional cell. Valleys with a barrier of under 15 meV between them count as one. Where two bands cross, the interpolation can make the crossing look like a valley.", "The sums count the calculated bands' states within 1.2 eV of the band edges, with BoltzTraP2's limit on the Fermi function's argument (fd._FD_XMAX) set to 60. For the second set, our script finds the mean squared velocity at each energy in bins of 0.005 meV, on up to eight randomly shifted k-meshes.", "BoltzTraP2 interpolated the bands from 1,889 k-points that symmetry leaves distinct, and misses further points in and around the overlap by about 3 meV. The crystal's lattice planes lie up to 11.9 Å apart, so each k-point near a band edge was put on a line of 16 across the zone, at right angles to those planes. As a check, the sums were repeated with lines of half as many, and with a Fourier series that is smoother from one line to the next, and on a coarser mesh of the interpolated bands, each time with other random shifts. That changes the given tables of Seebeck coefficients and conductivities by 4% or less, with a coefficient's size taken as at least 86 μV/K and at most 500. Any that it changes by over 5%, or doesn't give, is null, as is an axis's coefficient wherever its conductivity is. So is any mass or power factor that rests on one, or itself changes by over 10%, or whose best doping isn't settled.", "If the real crystal has a gap, even HSE06 may leave it too narrow or closed, since the structure was relaxed without one, which can move the bonds that set it.", "The undoped crystal's own electrons and holes change the coefficient by 10 μV/K or more up to 10²¹ per cm³ at 300 K, up to 10²¹ at 600 K and up to 10²¹ at 900 K, and the second set's often at heavier doping and lower temperature too. Those values, of which some even have their sign reversed, hang on the overlap, and on giving electrons and holes the same relaxation time.", "The undoped values hang on the overlap, and the coefficient above all on the assumption that electrons and holes have the same relaxation time.", "The highest power factor is sought among the dopings of 10¹⁷ to 10²¹ per cm³ that give the coefficient the carriers' own sign, and leave the Fermi level within 0.5 eV of the overlap. At 600 and 900 K it is still rising at one of those limits. At 600 and 900 K its coefficient is under 100 μV/K in size, so the carriers' own conduction of heat would leave a poor thermoelectric."]}, "run_times": {"this_property": ["r²SCAN+SOC single point with band energies, 13 runs (16 atoms, 120 k-points): from 13 s (bands at 4 k-points) to 1.7 min (bands at 85 k-points) on 16 vCPUs, summing to 11 min.", "Gaussian-process model of a hybrid's correction to the bands, 3 runs: 1 s each on 4 vCPUs (AMD EPYC), summing to 3 s.", "HSE06+SOC single point with band energies, 4 runs (16 atoms, 18 k-points, light settings): from 2.6 min (bands at 6 k-points) to 6.1 min (bands at 9 k-points) on 32 vCPUs (Intel Xeon), summing to 14 min.", "r²SCAN+SOC single point with band energies, 14 runs (16 atoms, 120 k-points): from 79 s (bands at 88 k-points) to 5.5 min (bands at 87 k-points) on 16 vCPUs (Intel Xeon), summing to 38 min.", "BoltzTraP2, band interpolation and Boltzmann transport, 4 runs (16 atoms, 21 bands): from 51 s to 1.8 min (both of those: 1,889 irreducible k-points) on 4 vCPUs (AMD EPYC), summing to 4.8 min.", "BoltzTraP2, band interpolation and search for valleys (16 atoms, 21 bands, 671 irreducible k-points): 15 s on 4 vCPUs (AMD EPYC).", "Together these used 21 vCPU-hours."]}}